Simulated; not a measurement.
{"material": "amorphous Hf₀.₉Al₀.₁O₁.₉₅ on monolayer WSe₂", "family": "amorphous insulators on monolayer channels", "design": {"channel": "WSe2", "host": "Hf", "guest": "Al", "share": 0.1, "nitrogen": 0}, "what": "one cell of amorphous Hf₀.₉Al₀.₁O₁.₉₅", "formula": "Al4Hf31O68", "method": "Quenched from the melt with the learned potential PET-MAD, which also gave the vibrations, and relaxed with its cell in r²SCAN (our DFT code). The gap with vibrations is from one snapshot, so its difference from the gap at rest is noisy. A gap is at Γ. It passes over one filled level for every 20 anions, and up to as many empty ones that are spread over fewer than ten atoms. The optical permittivity is from r²SCAN in VASP.", "check_against_measurements": {"summary": "This method failed its check, against 20 barriers for holes by photoemission on MoS₂ and WS₂ of one or more layers. A change of insulator was 1.31 eV off (root mean square), where 0.5 was allowed and predicting no change gives 1.28. The values were 1.0 eV off, and the worst, one each of TiO₂ and ZnO, 2.5 eV. Three changes of channel on silica were 0.95 eV off, against 0.57. Six conduction edges by internal photoemission were from 0.4 eV too low to 1.4 eV too high. These figures are from before hydrogen was tethered to the anions in the melt. The channel's gap, which the barrier for electrons subtracts, is unchecked, as are the density, the permittivity and the bonds.", "properties": {}}, "caveats": ["By our own rule, a cell is partly crystallised if its cations' strongest Bragg peak is over half a perfect crystal's. Glassy ones have 0.15 to 0.4 of it, and some lie between.", "The hybrid's gaps of these glasses can miss those of real films by about 2 eV either way. Silica's is 9.9 eV against a measured 8.9 (Afanas'ev and Stesmans, 2000)."], "quench_ps": 14.1, "partly_crystallised": false, "density_g_cm3": 8.668, "optical_permittivity_zz": 4.145, "gap_ev": {"r2scan": 4.726, "hse06": 5.843, "dielectric_dependent_pbe0": 6.527, "dielectric_dependent_pbe0_with_vibrations": 6.24}, "cations": {"Al": {"anions_around": 4.25, "median_bond_angstrom": 1.767}, "Hf": {"anions_around": 6.677, "median_bond_angstrom": 2.115}}, "largest_force_left_ev_angstrom": 0.017, "structure_from_learned_potential": {"lattice_angstrom": [[10.928, 0.0, 0.0], [0.0, 10.928, 0.0], [0.0, 0.0, 10.928]], "sites_fractional": [["O", 0.4077, 0.9943, 0.2923], ["O", 0.3693, 0.5964, 0.6073], ["O", 0.7301, 0.4936, 0.0457], ["O", 0.8815, 0.1663, 0.9449], ["Hf", 0.9549, 0.809, 0.1066], ["Hf", 0.1866, 0.9717, 0.6955], ["O", 0.0409, 0.7306, 0.2602], ["Hf", 0.4456, 0.46, 0.1847], ["O", 0.3622, 0.6157, 0.3213], ["O", 0.8907, 0.154, 0.3052], ["Hf", 0.4645, 0.0534, 0.8112], ["O", 0.5642, 0.9049, 0.1602], ["Hf", 0.1129, 0.3863, 0.4628], ["O", 0.0151, 0.9722, 0.0177], ["O", 0.7241, 0.5822, 0.4988], ["Hf", 0.4475, 0.7562, 0.7202], ["Hf", 0.79, 0.731, 0.7997], ["Hf", 0.4471, 0.7846, 0.2577], ["O", 0.8782, 0.5313, 0.2638], ["Hf", 0.5594, 0.5254, 0.5722], ["O", 0.765, 0.9189, 0.8921], ["Hf", 0.9454, 0.8513, 0.574], ["O", 0.7671, 0.8636, 0.6569], ["Al", 0.9497, 0.4116, 0.1812], ["O", 0.6078, 0.1516, 0.7235], ["O", 0.3236, 0.1597, 0.0679], ["O", 0.8568, 0.0957, 0.6999], ["O", 0.6112, 0.7101, 0.3259], ["O", 0.1029, 0.6783, 0.0492], ["O", 0.6512, 0.7074, 0.9198], ["Hf", 0.2599, 0.6821, 0.49], ["O", 0.3057, 0.7647, 0.15], ["O", 0.4802, 0.1599, 0.4724], ["Hf", 0.7544, 0.0261, 0.3233], ["O", 0.9573, 0.4762, 0.5154], ["O", 0.1575, 0.5952, 0.7782], ["O", 0.8967, 0.6742, 0.6545], ["O", 0.8612, 0.5435, 0.8408], ["O", 0.0852, 0.1346, 0.7808], ["O", 0.2286, 0.393, 0.6107], ["Hf", 0.0323, 0.5938, 0.9059], ["Hf", 0.59, 0.2772, 0.3734], ["Hf", 0.8295, 0.4948, 0.6542], ["Al", 0.6808, 0.7509, 0.4688], ["O", 0.5315, 0.6216, 0.1212], ["O", 0.5148, 0.9549, 0.6527], ["O", 0.021, 0.2361, 0.5423], ["Hf", 0.2246, 0.2546, 0.2113], ["O", 0.4672, 0.4178, 0.0142], ["Hf", 0.2216, 0.1957, 0.9102], ["Hf", 0.7051, 0.5966, 0.2018], ["O", 0.3646, 0.2069, 0.7667], ["O", 0.842, 0.7728, 0.4254], ["O", 0.299, 0.0731, 0.5802], ["O", 0.6693, 0.3613, 0.8676], ["O", 0.282, 0.0119, 0.8486], ["O", 0.9105, 0.3458, 0.7549], ["O", 0.872, 0.998, 0.4747], ["Hf", 0.7035, 0.038, 0.6042], ["Hf", 0.5852, 0.5275, 0.9292], ["O", 0.7102, 0.163, 0.4647], ["O", 0.2394, 0.2576, 0.4106], ["O", 0.7885, 0.7426, 0.1262], ["Al", 0.6109, 0.3103, 0.7299], ["O", 0.5472, 0.0598, 0.9775], ["O", 0.6605, 0.5761, 0.7346], ["O", 0.9309, 0.753, 0.9193], ["O", 0.1482, 0.5577, 0.3874], ["Hf", 0.4298, 0.9839, 0.4807], ["Hf", 0.922, 0.0074, 0.8618], ["O", 0.4317, 0.2695, 0.241], ["O", 0.4714, 0.39, 0.4704], ["O", 0.3551, 0.8211, 0.4234], ["O", 0.5566, 0.7237, 0.5762], ["O", 0.2236, 0.372, 0.8825], ["O", 0.2572, 0.4476, 0.1715], ["Hf", 0.4775, 0.0923, 0.1535], ["O", 0.4844, 0.8657, 0.8661], ["O", 0.0805, 0.733, 0.5139], ["Hf", 0.3599, 0.2622, 0.5749], ["O", 0.8579, 0.2942, 0.1244], ["Hf", 0.0278, 0.1018, 0.4169], ["O", 0.0614, 0.3492, 0.2811], ["O", 0.6326, 0.929, 0.4456], ["O", 0.1058, 0.2276, 0.0581], ["O", 0.0913, 0.9712, 0.529], ["O", 0.8634, 0.9628, 0.1864], ["Hf", 0.9567, 0.6311, 0.4045], ["Hf", 0.9598, 0.1295, 0.1272], ["Hf", 0.1985, 0.6309, 0.2012], ["Hf", 0.6194, 0.8726, 0.9922], ["O", 0.6147, 0.4356, 0.2742], ["Al", 0.9683, 0.2127, 0.6936], ["O", 0.6342, 0.1434, 0.2396], ["O", 0.2882, 0.8189, 0.6566], ["O", 0.4736, 0.3958, 0.7012], ["O", 0.427, 0.6104, 0.8378], ["O", 0.6887, 0.3752, 0.6032], ["Hf", 0.3003, 0.4864, 0.7685], ["O", 0.9882, 0.4591, 0.0282], ["Hf", 0.8396, 0.361, 0.9456], ["O", 0.0218, 0.8963, 0.743], ["O", 0.1154, 0.1002, 0.255]]}, "structure_after_r2scan": {"lattice_angstrom": [[10.849, 0.315, -0.18], [0.315, 10.908, 0.337], [-0.18, 0.337, 10.916]], "sites_fractional": [["O", 0.4243, 0.9911, 0.3066], ["O", 0.3779, 0.5935, 0.6051], ["O", 0.7292, 0.495, 0.0406], ["O", 0.8804, 0.1704, 0.9468], ["Hf", 0.9167, 0.8211, 0.0921], ["Hf", 0.2041, 0.9608, 0.7184], ["O", 0.0184, 0.7141, 0.2221], ["Hf", 0.4439, 0.4351, 0.1484], ["O", 0.345, 0.6345, 0.3416], ["O", 0.9085, 0.1353, 0.3081], ["Hf", 0.4616, 0.0541, 0.8075], ["O", 0.5105, 0.8892, 0.1339], ["Hf", 0.1105, 0.3919, 0.4649], ["O", 0.011, 0.9693, 0.0185], ["O", 0.7199, 0.5971, 0.4897], ["Hf", 0.4854, 0.7424, 0.7302], ["Hf", 0.8181, 0.7365, 0.822], ["Hf", 0.4108, 0.8034, 0.2694], ["O", 0.8613, 0.5297, 0.2671], ["Hf", 0.5501, 0.5248, 0.5498], ["O", 0.7898, 0.9026, 0.9341], ["Hf", 0.9605, 0.8579, 0.5937], ["O", 0.804, 0.9042, 0.7066], ["Al", 0.9395, 0.4114, 0.1882], ["O", 0.5889, 0.1631, 0.7103], ["O", 0.3237, 0.1618, 0.0687], ["O", 0.8408, 0.1329, 0.706], ["O", 0.5893, 0.7124, 0.3084], ["O", 0.1905, 0.6118, 0.024], ["O", 0.6449, 0.7139, 0.8809], ["Hf", 0.2531, 0.689, 0.4956], ["O", 0.2676, 0.7883, 0.164], ["O", 0.485, 0.1408, 0.4781], ["Hf", 0.775, 0.0146, 0.3375], ["O", 0.9581, 0.495, 0.5205], ["O", 0.1627, 0.594, 0.7482], ["O", 0.8766, 0.6958, 0.6507], ["O", 0.8568, 0.5505, 0.8356], ["O", 0.0783, 0.1361, 0.7868], ["O", 0.2379, 0.3937, 0.6022], ["Hf", 0.0752, 0.5603, 0.907], ["Hf", 0.5804, 0.2585, 0.3646], ["Hf", 0.8272, 0.5101, 0.6513], ["Al", 0.6692, 0.7581, 0.4456], ["O", 0.5179, 0.5984, 0.0928], ["O", 0.5484, 0.9479, 0.6701], ["O", 0.0147, 0.247, 0.5421], ["Hf", 0.2259, 0.2472, 0.2167], ["O", 0.4669, 0.3956, 0.9818], ["Hf", 0.2137, 0.2021, 0.9113], ["Hf", 0.6824, 0.5881, 0.1961], ["O", 0.3514, 0.2309, 0.7812], ["O", 0.8266, 0.7961, 0.3969], ["O", 0.3344, 0.0649, 0.625], ["O", 0.6803, 0.3626, 0.8611], ["O", 0.2851, 0.0244, 0.8674], ["O", 0.9247, 0.3619, 0.7586], ["O", 0.8866, 0.004, 0.4978], ["Hf", 0.7037, 0.0482, 0.6082], ["Hf", 0.585, 0.5223, 0.9149], ["O", 0.7195, 0.1662, 0.4583], ["O", 0.2307, 0.2371, 0.4263], ["O", 0.7467, 0.7458, 0.1108], ["Al", 0.6232, 0.3142, 0.7249], ["O", 0.5593, 0.0547, 0.9709], ["O", 0.6229, 0.5806, 0.7149], ["O", 0.9628, 0.7232, 0.9415], ["O", 0.1352, 0.5637, 0.385], ["Hf", 0.4431, 0.9601, 0.5018], ["Hf", 0.9151, 0.0172, 0.8544], ["O", 0.4305, 0.253, 0.2367], ["O", 0.4746, 0.3762, 0.4661], ["O", 0.316, 0.8447, 0.4298], ["O", 0.5358, 0.7512, 0.5441], ["O", 0.1924, 0.3905, 0.8833], ["O", 0.2667, 0.4378, 0.1932], ["Hf", 0.4821, 0.0782, 0.1483], ["O", 0.4736, 0.868, 0.8671], ["O", 0.0667, 0.7443, 0.4973], ["Hf", 0.3729, 0.2554, 0.5818], ["O", 0.8601, 0.2914, 0.1289], ["Hf", 0.0539, 0.1119, 0.4261], ["O", 0.0603, 0.3453, 0.2875], ["O", 0.6437, 0.9335, 0.456], ["O", 0.1028, 0.229, 0.0617], ["O", 0.113, 0.9782, 0.5499], ["O", 0.8471, 0.9674, 0.1786], ["Hf", 0.9448, 0.6446, 0.3915], ["Hf", 0.9647, 0.1231, 0.1278], ["Hf", 0.1962, 0.6307, 0.2017], ["Hf", 0.6139, 0.8617, 0.9938], ["O", 0.6035, 0.4236, 0.2629], ["Al", 0.9655, 0.2274, 0.6924], ["O", 0.6368, 0.1208, 0.2396], ["O", 0.3128, 0.8193, 0.6692], ["O", 0.4786, 0.3931, 0.6904], ["O", 0.419, 0.6037, 0.8386], ["O", 0.6992, 0.3866, 0.6034], ["Hf", 0.3092, 0.4743, 0.7638], ["O", 0.9841, 0.4621, 0.0392], ["Hf", 0.8487, 0.3652, 0.9471], ["O", 0.0369, 0.8941, 0.7609], ["O", 0.1307, 0.0932, 0.261]]}, "run_times": ["r²SCAN and HSE06 on the channel in our DFT code, 2 runs (3 to 12 atoms): 24 to 45 s each on 16 vCPUs (AMD EPYC, Intel Xeon).", "melt, quench and vibrations of the glass with PET-MAD, 6 runs (103 atoms): 2,058 to 2,235 s each on 4 vCPUs (AMD EPYC).", "r²SCAN relaxation of the glass in our DFT code, 6 runs (103 atoms): 117 to 565 s each on 16 vCPUs (AMD EPYC, Intel Xeon).", "levels of the glass in our DFT code, once with HSE06 and twice with dielectric-dependent PBE0, 6 runs (103 atoms): 446 to 1,844 s each on 16 vCPUs (AMD EPYC, Intel Xeon).", "melt and quench of the film with PET-MAD, 16 runs (130 atoms): 1,021 to 3,167 s each on 4 vCPUs (AMD EPYC, Intel Xeon).", "relaxation of the sheet on the film with PET-MAD and D3, 16 runs (166 atoms): 396 to 770 s each on 4 vCPUs (AMD EPYC, Intel Xeon).", "r²SCAN+rVV10 relaxation of the stack in our DFT code, 16 runs (166 atoms): 118 to 363 s each on 16 vCPUs (AMD EPYC, Intel Xeon)."]}